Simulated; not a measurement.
{"formula": "BiMoO4", "space_group": "Pnc2", "property": "lattice thermal conductivity", "of": {"temperature_K": 300}, "method": {"name": "harmonic phonons by finite displacements in r²SCAN+U", "program": "Our DFT code for the forces and phonopy 4.13 for the interpolation, with our own scripts for the force constants and sums", "known_error": "In our tests of r²SCAN, 11 of 136 crystals with a measured structure had an imaginary mode, and in 7 crystals whose lowest mode was at 20i to 73i cm⁻¹, VASP's lay within 9 cm⁻¹ of it."}, "notes": ["Its magnetic state has less symmetry than its space group, as has any distortion that comes with it, which can split modes, and where it makes two kinds of one named point, the softer is listed.", "Wavevectors q are in the reciprocal axes of the conventional cell.", "The vibrations are calculated without spin–orbit coupling, which can shift them with such heavy atoms.", "The remaining notes are on the crystal's structure and ground state.", "The gap in r²SCAN+U may be too narrow, but a U on Mo or W can also open a gap in a crystal that is really a metal.", "r²SCAN+U can choose the wrong magnetic order, or give one to a crystal that really has none.", "A U can give moments to a compound with one d electron that really has none, as it does the metal SrVO₃, and VO₂, whose ions really pair."], "caution": "Some of these results are doubtful; see the notes after them.", "structure": {"cell": {"a": 5.202, "b": 5.437, "c": 5.565}, "sites": [["Bi", "2a", 0, 0, 0], ["Mo", "2b", 0.5, 0, 0.442], ["O", "4c", 0.2126, 0.1602, 0.3287], ["O", "4c", 0.3231, 0.7165, 0.1565]], "relaxed_in": "r²SCAN+U (U = 2.7 eV on Mo)", "starting_structure": "a calculated one from the Alexandria database"}, "values": {"conductivity_W_per_m_K": null}, "ground_state": {"method": "r²SCAN+U", "program": "our DFT code", "energy_above_hull_meV_per_atom": 75, "magnetic_order": "antiferromagnetic"}, "notes_on_the_results": {"notes": ["No conductivity was calculated, since the Boltzmann equation needs every phonon to be real.", "There are imaginary modes at 1 of the 8 wavevectors that were calculated. The lowest calculated mode is 28i cm⁻¹ at q = (1/2, 0, 0). It has 91% of its kinetic energy on Bi. Bi moves furthest. So the crystal would distort at 0 K, unless zero-point motion prevents it. Heat can make such a structure stable, which harmonic phonons can't show.", "The remaining notes are on the crystal's structure and ground state.", "In its magnetic order, a distortion strains the crystal by up to 0.2% and shifts atoms by up to 0.01 Å, which is averaged out in the structure that is given."]}, "run_times": {"this_property": ["Our DFT code, r²SCAN+U single point, 163 runs (spin-polarised): from 38 s (24 atoms, 192 k-points) to 3.7 min (48 atoms, 96 k-points) on 16 vCPUs (AMD EPYC), summing to 5.7 h.", "Our DFT code, PBEsol+U single point, 4 runs (24 atoms, spin-polarised): from 13 s (16 k-points, light settings) to 26 s (36 k-points) on 4 vCPUs (AMD EPYC), summing to 75 s.", "Our DFT code, PBEsol+U single point (24 atoms, 128 k-points, spin-polarised): 31 s on 16 vCPUs (AMD EPYC).", "Our DFT code, PBEsol+U search for the lowest filling of the orbitals, 2 runs (24 atoms, 8 k-points, spin-polarised, light settings): 18 to 72 s each on 4 vCPUs (AMD EPYC).", "Our DFT code, PBEsol+U relaxation (24 atoms, 64 k-points, spin-polarised, 7 steps): 31 s on 16 vCPUs (AMD EPYC).", "Our DFT code, PBEsol+U single point with band energies, 2 runs (24 atoms, 128 k-points, spin-polarised): 27 s (bands at 30 k-points) and 63 s (bands at 149 k-points) on 16 vCPUs (AMD EPYC).", "Our DFT code, PBEsol+U DFPT permittivity and Born charges with their ground state (24 atoms, 72 k-points, further k-points of its own for the field's response, spin-polarised): 63 s on 16 vCPUs (AMD EPYC).", "phonopy, phonon spectrum and thermal properties from given force constants (12 atoms): 8 s on 4 vCPUs (Intel Xeon).", "phonopy, phonon density of states from given force constants (12 atoms): 3 s on 4 vCPUs (Intel Xeon).", "Together these used 92 vCPU-hours."]}}